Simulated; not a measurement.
{"formula": "Mg2Co5AlB2", "space_group": "P4/mbm", "property": "optical response and colour of a metal", "method": {"name": "r²SCAN", "program": "dft", "known_error": "In our tests on 21 metals, its reflectance near 633 nm missed the measured one by 4 percentage points in the median, but by 19 to 28 in copper, TiN and AuAl₂, and in an earlier test by 38 in VN."}, "notes": ["The spectrum is that of independent particles, without local fields or spin–orbit coupling. The free electrons' damping isn't calculated, but taken as 0.1 eV. The transitions between bands are smeared by 0.1 eV, and their lifetimes, which would smooth peaks and dips, are left out.", "A reflectance is a flat surface's at normal incidence, and the colour is that of its mirror reflection in daylight. They and ε are means over polarisations. The film is free-standing and has that mean ε, and the sunlight is AM1.5G. The sphere is far smaller than the wavelength, and a value for a range is a mean over photon energy.", "The lowest plasmon is taken as the first energy at which ε₁ rises through zero with an ε₂ under 2, or under 5 if that zero is sharp. The strongest peak of energy loss can lie far higher. Over 8 eV ε₁ often grazes zero, so the plasmon can be many eV wide, and another zero could have counted. Its energy hasn't been tested against measurement.", "The remaining notes are on the crystal's structure and ground state.", "r²SCAN puts the magnetic metals Cr, Fe and Co too low in energy beside many of their compounds, so one that has been made can seem unstable, most of all where that element is among its competing phases."], "structure": {"cell": {"a": 8.74, "c": 2.759}, "sites": [["Mg", "4g", 0.1771, 0.6771, 0], ["Co", "2c", 0, 0.5, 0.5], ["Co", "8j", 0.0687, 0.2211, 0.5], ["Al", "2a", 0, 0, 0], ["B", "4g", 0.3776, 0.8776, 0]], "relaxed_in": "r²SCAN", "starting_structure": "a calculated one from the Alexandria database"}, "values": {"unscreened_plasma_energy_of_free_electrons_eV": 3.5, "least_unscreened_plasma_energy_over_polarisations_eV": 2.59, "polarisation_of_plasmon_and_onset": "along c", "lowest_plasmon_eV": 16.28, "interband_onset_eV": null, "reflectance_percent": {"450 nm": 46, "550 nm": 47, "633 nm": 50, "650 nm": 50}, "permittivity_at_633_nm": {"ε1": -0.27, "ε2": 15}, "interband_ε2": {"0.5 eV": 61, "0.75 eV": 24, "1 eV": 23, "1.25 eV": 20, "1.5 eV": 20, "2 eV": 15, "3 eV": 9.5, "5 eV": 8.1}, "plasmonic_quality_−ε1/ε2_at_633_nm": 0.02, "colour_CIELAB": {"L*": 74, "a*": 2, "b*": 2, "C*": 3}, "sunlight_absorbed_by_an_opaque_piece_percent": 46, "daylight_through_a_10_nm_film_percent": 32, "width_of_hyperbolic_range_eV": 0.0, "absorption_of_a_small_sphere_in_water_um2_per_um3": {"400 to 700 nm": 19, "700 to 1350 nm": 6.8}, "mean_interband_ε2_from_800_to_2500_nm": 26}, "ground_state": {"method": "r²SCAN", "program": "dft", "energy_above_hull_meV_per_atom": 19, "magnetic_order": "none"}, "notes_on_the_results": {"notes": ["The free electrons' plasma energy is 3.50 eV (2.6 across c and 4.8 along c). The plasmon is given for light polarised along c, where the crystal conducts best. That polarisation's ε₁ first rises through zero at 2.08 eV, but with an ε₂ of 14 that is too damped to count as a plasmon. The lowest zero that is sharp, or has little loss, is the plasmon at 16.28 eV.", "Up to 8 eV, the mean ε₂ of the transitions between bands has a local peak of 9.7 at 5.6 eV. For light polarised along c, the ε₂ of the transitions between bands is already over 1 at 0.3 eV, the lowest energy that is looked at, so no onset is given. A clear window, in which it stays under 1 just above the plasmon, is looked for only where the plasmon lies under 5 eV.", "The absorption of a small sphere of it in water has no strong, clear peak between 0.5 and 5 eV, but rises to 49 μm² per μm³ by 5 eV. The sphere's plasmon needs ε₁ near −3.5 and a small ε₂.", "From 7.01 eV to 7.81 eV, ε₁ is negative for one polarisation and positive for another, and that is the widest of several such stretches. But to count as hyperbolic it has to be larger in size than ε₂ in both, and no such range is 0.05 eV wide. Within that stretch it comes nearest at 7.60 eV, where ε is −1.2 + 5.8i across c and 0.74 + 6.1i along c."]}, "run_times": {"this_property": ["r²SCAN single point with independent-particle optics (20 atoms, 288 k-points, 144-point k-mesh for the optics, 237 bands, k·p interpolation between the k-points): 2.6 min on 4 vCPUs (AMD EPYC)."]}}